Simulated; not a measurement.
{"formula": "LiSrAlF6", "space_group": "P-31c", "property": "refractive index and optical absorption", "method": {"name": "r²SCAN by independent particles, moved to HSE06's gap, without excitons, local fields, phonons or spin–orbit coupling", "program": "dft", "known_error": "In our tests on 54 crystals with direct gaps over 1.2 eV, it missed the refractive index measured below the gap by 3% on average, while Abbe numbers were about a quarter too high, and absorption near the edge was often only half the measured."}, "notes": ["The onsets rest on HSE06's gap, which is too narrow in such halides, and leave out excitons, which lower a real edge and so take back part of that error. In our tests on five, that gap lay from 1.5 eV under the measured edge of absorption to 0.3 above it.", "The remaining notes are on the crystal's structure and ground state.", "The gap of a halide in r²SCAN is typically 25 to 35% too narrow, by our tests."], "structure": {"cell": {"a": 5.06, "c": 10.293}, "sites": [["Li", "2c", "1/3", "2/3", 0.25], ["Sr", "2b", 0, 0, 0], ["Al", "2d", "2/3", "1/3", 0.25], ["F", "12i", 0.029, 0.3862, 0.6491]], "relaxed_in": "r²SCAN", "starting_structure": "a calculated one from the Materials Project"}, "values": {"refractive_index_at_long_wavelengths": 1.39, "electronic_permittivity": 1.93, "refractive_index_at_589_nm": 1.39, "refractive_index_at_589_nm_by_polarisation": {"across c": 1.39, "along c": 1.4}, "birefringence_at_long_wavelengths": 0.006, "birefringence_at_589_nm": 0.006, "abbe_number": 130, "onset_of_direct_absorption_at_1_per_μm_eV": 10.0, "onset_above_band_gap_eV": 0.25, "onset_of_direct_absorption_at_10_per_μm_eV": 10.45, "direct_absorption_at_589_nm_per_μm": 0, "efficiency_of_an_ideal_solar_cell_0.5_μm_thick_by_direct_absorption_percent": 0.0}, "measured": ["Measured on LiSrAlF6 (P-31c): refractive index 1.41 (single crystal, Ce-doped laser host).", "Measured on LiSrAlF6 (P-31c): refractive index 1.405 (single crystal, in the basal plane, Cr3+-doped laser crystal).", "Measured on LiSrAlF6 (P-31c): refractive index 1.4 (single crystal, along c, 298 K, Cr-doped).", "Measured on LiSrAlF6 (P-31c): refractive index 1.41 (single crystal, Cr-doped).", "Measured on LiSrAlF6 (P-31c): refractive index 1.405 (single crystal, in the basal plane, lightly Cr-doped).", "Measured on LiSrAlF6 (P-31c): refractive index 1.407 (single crystal, along c, Cr3+-doped laser crystal)."], "ground_state": {"method": "r²SCAN", "program": "dft", "energy_above_hull_meV_per_atom": 0, "magnetic_order": "none"}, "notes_on_the_results": {"notes": ["Every transition is moved up by 1.40 eV, which makes the least direct gap 9.79 eV, as in HSE06. The band gap in HSE06 is 9.75 eV, and without phonons nothing is absorbed between the two.", "The transition across r²SCAN's least direct gap, at Γ, is weak: its Kane energy 2|p|²/m is 0.01 eV, as a mean over polarisations (0.02 across c and 0.00 along c). That is summed over the 2 transitions within about 0.03 eV of the lowest. The first transition at that point whose mean Kane energy is 1 eV or more lies 0.21 eV higher.", "The polarisations' onsets lie close together: their spread, from where one reaches 1 per μm to where all do, is 0.07 eV.", "Up to 17 eV, the mean ε₂, smoothed, has peaks of 1.5 at 12.8 eV and 1.8 at 14.6 eV.", "The remaining notes are on the crystal's structure and ground state.", "The crystal's relaxation began in space group P2_1/c with 36 atoms in the primitive cell, and ended within 0.03 Å of the higher symmetry of space group P-31c."]}, "run_times": {"this_property": ["HSE06 single point with band energies (18 atoms, 32 k-points, bands at 1 k-point): 18 s on 16 vCPUs (AMD EPYC).", "r²SCAN single point with independent-particle optics, 2 runs (18 atoms, 75 k-points): 12 s (1 k-point for the optics, 52 empty bands) and 2.0 min (72 empty bands) on 4 vCPUs (AMD EPYC).", "Together these used 14 vCPU-minutes."]}}